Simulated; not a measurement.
{"material": "Cmc2₁ MoP₂(010) on Pnma Cr₃C(001)", "family": "joints between two conductors", "design": {"substrate": "Cr3C", "film": "MoP2", "fit": 1}, "method": "One abrupt interface between two stoichiometric slabs in vacuum, at 0 K, with the film strained to the substrate. Indices are on the axes of each space group's standard setting. Each crystal was relaxed beforehand in r²SCAN+rVV10 in VASP. The learned potential PET-MAD ranked its faces and endings, and with D3 chose the arrangement, and but for magnetic metals and some other magnets set the film's thinning and inner displacements and each slab's far face, which DFT holds as they are. r²SCAN+rVV10 in our DFT code (PAW, 480 eV, dipole correction) relaxed up to 6 Å on each side of the interface, and the same atoms of each slab alone, for up to three pairs of endings. The values are those of the pair with the highest work of separation less the cost of its two cuts, which is the potential's less what the bare slabs gain in DFT.", "check_against_measurements": {"summary": "The works were compared with published values for 30 pairs. The 6 pairs of solid elements, whose values rest on estimated surface energies, were 0.27 J/m² off (root mean square), but the 24 of a metal on a carbide, nitride or boride, mostly measured as liquid drops and then raised by 28% (the median by which the solid metals' calculated surface energies exceed their liquids' measured surface tensions), were 1.3 J/m² too high on average, and their differences hardly beat predicting none (1.15 against 1.26 J/m²). The work functions of 41 faces, nearly all of elements, were 0.31 eV off, and 0.11 eV too low on average. Works between other compounds, and the distance, are unchecked. About a fifth of the library was added after this comparison: most of its magnets, ordered alloys and semimetals, every crystal of over 24 atoms, and those with Pr, Nd or a noble gas.", "properties": {"work of separation": {"bar": "missed, with an error in a change of 1.18 J/m², against a bar of 0.45 and 1.44 for predicting no change", "least_change_taken_as_resolved": "1.45 J/m²"}, "contact potential": {"bar": "missed, with an error in a change of 0.41 eV, against a bar of 0.30 and 0.82 for predicting no change", "least_change_taken_as_resolved": "0.45 eV"}}}, "warnings": ["Nothing tests how far the two crystals would react in time, or whether this interface could be grown. Other faces, endings or oxygen contents can give very different values."], "caution": "Some of these results are doubtful; see the notes after them.", "substrate": {"formula": "Cr3C", "space_group": "Pnma", "lattice_lengths_A": [5.187, 6.558, 4.47], "face": "(001)", "cells_in_the_ending": 1, "outer_planes_before_relaxing": "Cr₃, Cr₃ at 0.8 Å, C at 1.2 Å, C at 1.9 Å", "on_the_relaxed_bare_face": "each element's outermost atom lies at a depth of 0.0 Å for Cr and 1.1 Å for C", "bare_work_function_eV": 4.44}, "film": {"formula": "MoP2", "space_group": "Cmc2_1", "lattice_lengths_A": [3.156, 11.183, 4.99], "face": "(010)", "cells_in_the_ending": 1, "outer_planes_before_relaxing": "P, MoP at 1.3 Å", "on_the_relaxed_bare_face": "each element's outermost atom lies at a depth of 0.0 Å for P and 1.2 Å for Mo", "note": "The lattice lengths are the unstrained crystal's, and the bare levels the strained film's.", "bare_work_function_eV": 4.89}, "fit": "2 cells of MoP₂(010) on 1 of Cr₃C(001), with [001] along [100], in 34.0 Å² and 84 atoms; the film is strained by +4.0% and +3.9% in the plane and −1.6% along its normal", "values": {"work_of_separation_J_per_m2": 4.97, "shortest_distance_across_A": 2.11, "contact_potential_eV": 0.45}, "standard_errors": {}, "definitions": {"work_of_separation_J_per_m2": "The energy to part the interface into two relaxed slabs, with the film still strained.", "shortest_distance_across_A": "The shortest distance between an atom of the substrate and one of the film.", "contact_potential_eV": "The film's work function less the substrate's, on the bare faces that join."}, "search": ["the learned potential PET-MAD, with D3's dispersion, relaxed 48 placings of 3 pairs of endings, and has a work of separation of 5.32 J/m² for this one", "Cr₃C ends, before relaxing and in one cell of its face, in Cr₃, Cr₃ at 0.8 Å, C at 1.2 Å, C at 1.9 Å", "MoP₂ ends, before relaxing and in one cell of its face, in P, MoP at 1.3 Å"], "other_endings": ["in the same DFT with Cr₃C ending in C, Cr₃ at 0.4 Å, Cr₃ at 1.2 Å, C at 1.6 Å, which ranks 0.96 J/m² behind: contact potential +0.25 eV and work of separation 3.78 J/m², with a bare work function of 4.65 eV for Cr₃C and P–Cr nearest across (its joined cell's furthest atom, of C, moved 0.60 Å)", "in the same DFT with Cr₃C ending in C, C at 0.6 Å, Cr₃ at 1.0 Å, Cr₃ at 1.8 Å, which ranks 1.54 J/m² behind: contact potential −0.10 eV and work of separation 3.53 J/m², with a bare work function of 4.99 eV for Cr₃C and Mo–C nearest across (its joined cell's furthest atom, of C, moved 0.57 Å)"], "bonding": "shortest distance across 2.11 Å (P–Cr, the film's atom first); contacts within 1.17 times their covalent radii and 0.7 Å of both atoms' shortest: P–Cr 38.2 per nm² at 2.11–2.79 Å, Mo–Cr 8.8 per nm² at 2.86–2.96 Å", "structure": {"cell_A": [[5.187, 0.0, 0.0], [0.0, 6.558, 0.0], [0.0, 0.0, 43.2]], "symbols": "C C Cr Cr Cr Cr Cr Cr C C Cr Cr Cr Cr Cr Cr C C Cr Cr Cr Cr Cr Cr C C Cr Cr Cr Cr Cr Cr C C Cr Cr Cr Cr Cr Cr C C Cr Cr Cr Cr Cr Cr P Mo P P Mo P P Mo P P Mo P P Mo P P Mo P P Mo P P Mo P P Mo P P Mo P P Mo P P Mo P", "substrate_atoms": 48, "positions_from_the_learned_potential_A": [[3.45, 4.92, 7.21], [2.11, 1.64, 8.04], [5.08, 4.92, 8.07], [3.46, 0.28, 8.01], [3.46, 3.01, 8.01], [0.93, 0.34, 8.83], [0.93, 2.94, 8.83], [2.4, 4.92, 8.77], [4.57, 1.64, 9.15], [0.64, 4.92, 9.9], [2.76, 1.64, 10.16], [4.22, 6.2, 10.19], [4.23, 3.64, 10.19], [1.68, 6.19, 11.05], [1.68, 3.65, 11.05], [0.13, 1.64, 11.04], [3.26, 4.92, 11.46], [1.94, 1.64, 12.03], [5.06, 4.92, 12.44], [3.5, 0.36, 12.46], [3.5, 2.92, 12.46], [0.9, 0.36, 13.27], [0.9, 2.92, 13.27], [2.46, 4.92, 13.3], [4.53, 1.64, 13.67], [0.65, 4.92, 14.3], [2.72, 1.64, 14.67], [4.28, 6.2, 14.7], [4.28, 3.64, 14.7], [1.68, 6.15, 15.55], [1.68, 3.69, 15.55], [0.16, 1.64, 15.56], [3.25, 4.92, 15.99], [1.95, 1.64, 16.54], [5.0, 4.92, 17.01], [3.53, 0.34, 16.85], [3.53, 2.94, 16.85], [0.92, 0.3, 17.76], [0.93, 2.98, 17.77], [2.42, 4.92, 17.95], [4.59, 1.64, 17.98], [0.66, 4.91, 18.93], [2.61, 1.63, 18.67], [4.28, 6.24, 19.16], [4.28, 3.58, 19.16], [1.58, 6.31, 20.31], [1.58, 3.5, 20.35], [0.18, 1.63, 19.88], [0.18, 1.64, 35.99], [1.58, 0.01, 34.77], [3.56, 1.64, 34.71], [0.95, 1.64, 33.1], [4.19, 0.0, 32.86], [2.64, 1.65, 31.71], [0.03, 6.55, 30.56], [1.6, 1.66, 29.42], [3.54, 0.03, 29.13], [0.95, 3.31, 27.64], [4.19, 1.66, 27.36], [2.62, 6.55, 26.22], [0.07, 1.65, 25.09], [1.64, 0.01, 23.89], [3.53, 1.64, 23.77], [0.95, 1.65, 22.08], [4.28, 3.27, 22.05], [3.13, 1.64, 20.71], [0.18, 4.92, 35.99], [1.58, 3.29, 34.77], [3.56, 4.92, 34.71], [0.95, 4.92, 33.1], [4.19, 3.28, 32.86], [2.64, 4.92, 31.71], [0.03, 3.28, 30.56], [1.6, 4.94, 29.42], [3.54, 3.31, 29.13], [0.95, 0.03, 27.64], [4.19, 4.94, 27.36], [2.62, 3.27, 26.22], [0.06, 4.93, 25.09], [1.64, 3.28, 23.89], [3.51, 4.93, 23.74], [0.91, 4.92, 22.11], [4.28, 0.02, 22.04], [3.3, 4.92, 20.61]], "relaxed_positions_A": [[3.45, 4.92, 7.21], [2.11, 1.64, 8.04], [5.08, 4.92, 8.07], [3.46, 0.28, 8.01], [3.46, 3.01, 8.01], [0.93, 0.34, 8.83], [0.93, 2.94, 8.83], [2.4, 4.92, 8.77], [4.57, 1.64, 9.15], [0.64, 4.92, 9.9], [2.76, 1.64, 10.16], [4.22, 6.2, 10.19], [4.23, 3.64, 10.19], [1.68, 6.19, 11.05], [1.68, 3.65, 11.05], [0.13, 1.64, 11.04], [3.26, 4.92, 11.46], [1.94, 1.64, 12.03], [5.06, 4.92, 12.44], [3.5, 0.36, 12.46], [3.5, 2.92, 12.46], [0.9, 0.36, 13.27], [0.9, 2.92, 13.27], [2.46, 4.92, 13.3], [4.53, 1.64, 13.67], [0.65, 4.92, 14.3], [2.72, 1.64, 14.67], [4.28, 6.2, 14.7], [4.28, 3.64, 14.7], [1.67, 6.18, 15.52], [1.67, 3.65, 15.52], [0.15, 1.65, 15.55], [3.22, 4.93, 15.93], [1.96, 1.65, 16.56], [5.0, 4.94, 16.93], [3.52, 0.34, 16.89], [3.54, 2.95, 16.87], [0.92, 0.33, 17.77], [0.93, 2.99, 17.79], [2.4, 4.92, 17.84], [4.57, 1.64, 18.02], [0.62, 4.97, 18.82], [2.59, 1.69, 18.72], [4.24, 6.21, 19.15], [4.35, 3.58, 19.17], [1.54, 6.18, 20.15], [1.6, 3.34, 20.79], [0.14, 1.64, 19.91], [0.16, 1.65, 36.07], [1.57, 0.02, 34.84], [3.55, 1.65, 34.78], [0.94, 1.65, 33.17], [4.18, 0.01, 32.93], [2.63, 1.65, 31.79], [0.01, 6.56, 30.63], [1.58, 1.66, 29.5], [3.53, 0.04, 29.21], [0.93, 3.32, 27.72], [4.17, 1.67, 27.43], [2.6, 6.56, 26.29], [0.05, 1.66, 25.16], [1.61, 0.01, 23.96], [3.53, 1.61, 23.81], [0.91, 1.63, 22.18], [4.26, 3.28, 22.12], [3.06, 1.59, 20.78], [0.16, 4.92, 36.07], [1.57, 3.29, 34.84], [3.55, 4.93, 34.78], [0.94, 4.93, 33.17], [4.18, 3.29, 32.93], [2.63, 4.93, 31.79], [0.01, 3.28, 30.63], [1.58, 4.94, 29.5], [3.53, 3.32, 29.21], [0.93, 0.04, 27.72], [4.17, 4.95, 27.43], [2.6, 3.28, 26.29], [0.04, 4.94, 25.16], [1.61, 3.31, 23.94], [3.51, 4.97, 23.81], [0.9, 4.97, 22.18], [4.24, 0.0, 22.07], [3.26, 4.86, 20.6]], "largest_force_eV_per_A": 0.038}, "notes_on_the_results": {"warnings": ["The crystals have begun to react or mix, and the values include that. These atoms have lost at least half of their shortest bonds to their own crystal, and are bonded to the other: 1 Cr of Cr₃C (from C to P)."]}, "run_times": ["structure search with the learned potential PET-MAD and D3 (84 atoms): 245 s on 16 vCPUs (AMD EPYC).", "r²SCAN+rVV10 relaxation of a slab in our DFT code, 7 runs (36 to 84 atoms): 182 to 767 s each on 16 vCPUs (AMD EPYC, Intel Xeon).", "r²SCAN+rVV10 single point of a slab in our DFT code, 7 runs (36 to 84 atoms): 38 to 359 s each on 16 vCPUs (AMD EPYC, Intel Xeon)."]}